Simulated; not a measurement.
{"formula": "TiWP2", "space_group": "Imm2", "property": "Bader charges", "method": {"name": "r²SCAN, with Bader's analysis of the density", "program": "our DFT code", "known_error": "In our tests on over 100 crystals, our DFT code's and VASP's mean charges of an element differed by 0.01 e in the median, and by about 0.3 e at most, in perchlorates, where our DFT code's match a calculation with all the electrons."}, "notes": ["Sites are numbered by element in the order of the structure's list, and are given only where an element's atoms differ by 0.05 e or more.", "A Bader charge is not an oxidation state: in a salt it's usually smaller, and in an alloy it also counts how the atoms share the space.", "Our own script averages the atoms' charges, and gives any maximum of the density on a bond between two like atoms of a non-metal or metalloid to those atoms.", "Electrons between the atoms, as in an electride, count as an atom's unless the density has a maximum there.", "The values leave out spin–orbit coupling."], "values": {"mean_charges_e": {"Ti": 1.46, "W": 0.81, "P": -1.14}, "charges_of_unlike_sites_e": {"P1": -1.19, "P2": -1.08}, "mean_basin_volumes_Å3": {"Ti": 9.4, "W": 15.3, "P": 17.1}}, "structure": {"cell": {"a": 3.216, "b": 3.282, "c": 11.147}, "sites": [["Ti", "2a", 0, 0, 0], ["W", "2b", 0, 0.5, 0.2449], ["P", "2a", 0, 0, 0.5802], ["P", "2b", 0, 0.5, 0.8323]], "relaxed_in": "r²SCAN", "starting_structure": "a calculated one from the Materials Project"}, "ground_state": {"method": "r²SCAN", "program": "our DFT code", "energy_above_hull_meV_per_atom": 0, "magnetic_order": "none"}, "run_times": {"this_property": ["Our DFT code, r²SCAN single point with Bader charges (4 atoms, 3,840 k-points): 39 s on 4 vCPUs (AMD EPYC)."]}}